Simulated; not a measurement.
{"material": "amorphous Sn₅₅Ga₃₅In₁₀ oxide", "family": "amorphous oxide semiconductors", "design": {"base": "Sn", "second": "In", "second_percent": 10, "third": "Ga", "third_percent": 35, "fourth": null, "fourth_percent": 0}, "nominal_atomic_percent": {"Ga": 12.61, "In": 3.6, "O": 63.96, "Sn": 19.82}, "method": "One cell of this glass, which learned potentials quenched from the melt and DFT then relaxed. One cell's values scatter about the glass's. Springs kept the hot anions from pairing. So fast a quench leaves more disorder than a real glass has, and the composition may really crystallise or unmix. VASP then calculated the cells in r²SCAN+rVV10 at one k-point, without spin. A cell counts as relaxed if no force is over 0.15 eV/Å. A learned potential proposes how the ions follow a strain or a field, and directions in which it slides are pinned. That can leave one cell's modulus a fifth too high. The moduli are Voigt's averages, an upper bound. Neighbours are counted within 1.32 times the cation's usual distance to its three nearest anions, and their means are over the cations. The mean bond length averages each kind of bond's median. The formation energy is from the elements' crystals and molecules, whose runs had their own cutoff and k-meshes, with no correction. The electrons' responses are plain r²SCAN's. ε∞ is from our DFT code, by perturbation theory on a 3×3×3 mesh, with the cells as VASP had relaxed them. The ions' part of κ is VASP's, with Born charges from a finite field at one k-point. The spectrum is VASP's, of independent electrons on a 3×3×3 mesh, with the empty bands raised by HSE06's shift. Tauc's line is fitted where α is 30,000 to 200,000 per cm, and no gap is given where it ends well below the cells' lowest transitions. The index is at 633 nm, from our DFT code's ε∞, with that spectrum's dispersion.", "check_against_measurements": {"summary": "Against measurements on dense films and bulk glasses of oxides and oxynitrides, this method's mean error, and its root-mean-square error in a change, were: density 1% low and 5% (45 cases); Young's modulus 18% low and 21% (29 cases); index 1% high and 3% (34 cases); dielectric constant κ 3% low and 37% (76 cases); Tauc gap 13% low and 23% (31 cases, and 1 with no value). Over amorphous materials of all sorts, they were 1% high and 2% for 50 bond lengths, and 1% high and 13% for 53 coordination numbers. No formation energy or thermal conductivity was compared. Those cases had ε∞ from VASP's finite field at one k-point, so the index and κ with our DFT code's ε∞ haven't been compared with measurements.", "properties": {"density": {"bar": "met", "least_change_taken_as_resolved": "12%"}, "Young's modulus": {"bar": "missed, with an error in a change of 21% (23% among films), against a bar of 11% and 64% for predicting no change", "least_change_taken_as_resolved": "26%"}, "refractive index": {"bar": "missed, with an error in a change of 4.1% among films, against a bar of 3.5% and 19% for predicting no change", "least_change_taken_as_resolved": "7%"}, "dielectric constant κ": {"bar": "missed, with an error in a change of 37% (45% among films), against a bar of 15% and 90% for predicting no change", "least_change_taken_as_resolved": "57%"}, "mean bond length": {"bar": "missed, with an error in a change of 2.7% among films, against a bar of 2% and 22% for predicting no change", "least_change_taken_as_resolved": "4%"}, "mean coordination number": {"bar": "missed, with an error in a change of 13% (15% among films), against a bar of 10% and 69% for predicting no change", "least_change_taken_as_resolved": "17%"}}}, "atoms_in_the_cell": {"Ga": 12, "In": 4, "O": 62, "Sn": 19}, "density_g_per_cm3": 6.212, "youngs_modulus_gpa": 127.965, "mean_coordination": 5.571, "mean_bond_length_angstrom": 2.026, "formation_energy_ev_per_atom": -1.822, "static_dielectric_constant": 13.662, "refractive_index": 2.079, "bulk_modulus_gpa": 122.773, "shear_modulus_gpa": 48.242, "electronic_dielectric_constant": 4.124, "hse06_gap_between_levels_at_gamma_ev": 2.384, "failures": [], "structure_from_the_learned_potential": {"cubic_cell_side_angstrom": 10.687, "positions_angstrom": {"Ga": [[10.372, 6.028, 10.5], [2.128, 9.59, 9.427], [5.428, 4.202, 5.091], [0.927, 6.685, 8.139], [1.067, 1.568, 8.48], [3.37, 3.119, 10.35], [8.822, 8.375, 9.701], [7.387, 0.025, 1.331], [8.228, 4.202, 4.169], [10.235, 10.494, 3.601], [10.358, 0.04, 0.397], [9.499, 3.84, 8.111]], "In": [[8.876, 3.342, 0.808], [8.365, 0.906, 9.097], [6.41, 1.867, 6.973], [1.449, 5.064, 2.569]], "O": [[6.879, 4.318, 0.84], [1.404, 10.482, 7.907], [6.324, 0.543, 8.58], [1.47, 0.577, 4.997], [7.988, 1.544, 0.372], [2.453, 2.729, 8.728], [4.809, 2.232, 0.585], [3.203, 8.971, 1.078], [4.797, 7.349, 4.387], [6.414, 5.758, 5.892], [6.961, 5.449, 8.978], [4.673, 2.973, 3.764], [10.374, 5.318, 7.393], [10.64, 2.476, 7.308], [7.378, 0.398, 5.78], [6.104, 8.905, 6.944], [2.547, 5.907, 7.268], [4.676, 6.637, 0.397], [8.437, 10.445, 2.908], [3.016, 0.965, 2.622], [10.423, 1.292, 9.746], [2.361, 1.293, 0.171], [5.839, 9.993, 0.493], [0.663, 9.024, 3.42], [4.091, 4.509, 9.199], [6.275, 1.138, 2.576], [1.085, 5.928, 4.508], [7.139, 2.963, 5.171], [0.646, 7.632, 6.461], [3.823, 10.289, 9.562], [8.771, 9.801, 0.226], [0.872, 9.37, 0.126], [10.271, 7.408, 9.215], [8.454, 7.311, 6.677], [6.465, 7.235, 2.098], [0.121, 0.744, 1.999], [4.591, 0.545, 5.57], [1.655, 2.977, 3.71], [4.798, 7.432, 8.406], [8.833, 9.74, 8.194], [9.725, 1.476, 4.402], [1.509, 5.656, 9.719], [2.284, 7.937, 8.796], [8.06, 3.0, 2.768], [9.699, 4.353, 9.886], [4.748, 9.608, 3.061], [2.674, 3.839, 1.266], [9.823, 4.118, 5.135], [0.038, 3.648, 1.727], [2.369, 2.65, 6.093], [8.656, 6.811, 0.352], [0.487, 6.572, 1.438], [8.055, 2.707, 8.072], [9.938, 9.72, 5.421], [7.067, 8.712, 4.625], [8.703, 6.086, 4.067], [2.784, 6.934, 2.802], [3.004, 8.691, 5.63], [6.373, 4.85, 3.526], [5.025, 3.31, 6.734], [6.995, 8.07, 9.423], [3.7, 4.926, 5.279]], "Sn": [[4.08, 0.266, 1.008], [3.287, 1.663, 4.503], [8.183, 9.306, 6.323], [1.43, 8.28, 1.812], [3.247, 4.003, 7.292], [1.176, 9.564, 6.052], [3.422, 6.388, 9.463], [5.063, 9.355, 5.047], [7.73, 1.311, 4.025], [6.803, 6.8, 4.089], [0.426, 2.546, 5.333], [10.043, 6.197, 5.621], [1.506, 2.194, 1.806], [6.766, 6.22, 0.156], [4.538, 7.824, 2.155], [5.894, 3.109, 2.119], [2.857, 6.695, 5.2], [5.54, 9.433, 8.992], [6.596, 6.778, 7.606]]}}, "structure_relaxed_by_dft": {"cubic_cell_side_angstrom": 10.669, "positions_angstrom": {"Ga": [[10.363, 6.001, 10.493], [2.106, 9.581, 9.42], [5.431, 4.195, 5.078], [0.93, 6.677, 8.124], [1.061, 1.572, 8.484], [3.371, 3.132, 10.325], [8.81, 8.353, 9.698], [7.357, 10.666, 1.342], [8.222, 4.207, 4.14], [10.217, 10.473, 3.611], [10.322, 0.039, 0.415], [9.474, 3.833, 8.089]], "In": [[8.857, 3.322, 0.791], [8.339, 0.909, 9.081], [6.382, 1.856, 6.954], [1.454, 5.05, 2.574]], "O": [[6.849, 4.3, 0.822], [1.39, 10.469, 7.896], [6.304, 0.535, 8.569], [1.473, 0.577, 4.988], [7.954, 1.525, 0.375], [2.448, 2.74, 8.709], [4.8, 2.214, 0.565], [3.195, 8.957, 1.068], [4.802, 7.338, 4.391], [6.412, 5.746, 5.876], [6.979, 5.426, 8.961], [4.662, 2.965, 3.749], [10.365, 5.311, 7.376], [10.613, 2.464, 7.292], [7.358, 0.395, 5.771], [6.084, 8.9, 6.935], [2.537, 5.901, 7.228], [4.671, 6.627, 0.404], [8.423, 10.414, 2.915], [3.006, 0.962, 2.605], [10.388, 1.301, 9.747], [2.327, 1.283, 0.148], [5.806, 9.938, 0.503], [0.681, 9.006, 3.435], [4.103, 4.517, 9.175], [6.255, 1.128, 2.577], [1.09, 5.931, 4.501], [7.124, 2.966, 5.16], [0.633, 7.632, 6.446], [3.811, 10.281, 9.531], [8.743, 9.762, 0.254], [0.857, 9.345, 0.14], [10.26, 7.391, 9.207], [8.442, 7.295, 6.667], [6.467, 7.239, 2.09], [0.116, 0.748, 2.016], [4.584, 0.558, 5.571], [1.641, 2.979, 3.696], [4.791, 7.399, 8.377], [8.809, 9.722, 8.193], [9.706, 1.48, 4.411], [1.522, 5.64, 9.716], [2.291, 7.931, 8.77], [8.055, 2.988, 2.749], [9.69, 4.335, 9.864], [4.727, 9.602, 3.073], [2.698, 3.837, 1.279], [9.812, 4.121, 5.121], [0.042, 3.652, 1.699], [2.364, 2.657, 6.078], [8.645, 6.78, 0.371], [0.491, 6.559, 1.449], [8.027, 2.697, 8.04], [9.924, 9.71, 5.426], [7.066, 8.704, 4.623], [8.704, 6.101, 4.052], [2.798, 6.931, 2.806], [3.007, 8.685, 5.627], [6.368, 4.851, 3.501], [5.015, 3.311, 6.731], [6.975, 8.051, 9.416], [3.7, 4.917, 5.246]], "Sn": [[4.059, 0.27, 0.988], [3.277, 1.659, 4.489], [8.172, 9.293, 6.32], [1.43, 8.263, 1.82], [3.245, 4.003, 7.277], [1.184, 9.55, 6.045], [3.418, 6.386, 9.458], [5.063, 9.346, 5.05], [7.721, 1.312, 4.019], [6.802, 6.797, 4.073], [0.427, 2.549, 5.325], [10.033, 6.195, 5.608], [1.499, 2.194, 1.791], [6.755, 6.204, 0.156], [4.543, 7.83, 2.147], [5.875, 3.094, 2.103], [2.869, 6.688, 5.179], [5.522, 9.412, 8.974], [6.6, 6.757, 7.593]]}}, "run_times": ["r²SCAN response to a field in our DFT code, 4 runs (97 to 100 atoms): 26 to 33 s each on one H100."]}